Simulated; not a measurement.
{"formula": "Cs3PuO4(OH)2·3H2O", "space_group": "C2/c", "property": "electronic permittivity and Born charges", "method": {"name": "HSE06 perturbation theory, with the ions held, on the structure from r²SCAN, in its magnetic order", "program": "dft", "known_error": "In our tests of HSE06 on 15 magnetic insulators, beside four in which it gave no value or didn't finish, the electronic permittivity was typically 6% from the measured one, and no crystal's mean error was much over 10%, except in two compounds of Eu, whose values were 20 and 51% too high, but no tested crystal was molecular or hydrogen-bonded."}, "notes": ["The indices and the reflectance, at normal incidence, hold well below the gap and above the vibrations, and the polarisability is by Clausius and Mossotti's relation. A single permittivity is a mean over directions, and the single index and the reflectance follow from the mean electronic permittivity. The principal indices are listed lowest first, and the birefringence is their spread.", "Tensors have x along a and y in the plane of a and b, and a Born tensor is that of the atom at its site's listed position, with a row for each direction of the field. An element's sites are numbered in the structure's order.", "The structure's stability wasn't tested in HSE06.", "The values leave out spin–orbit coupling.", "The remaining notes are on the crystal's structure and ground state.", "A partly filled 5f shell has several states in r²SCAN, and a calculation can end in one that is up to 0.1 eV per atom above the lowest, with another gap and another ranking of the magnetic orders.", "r²SCAN puts the filled 5f levels of plutonium too high and the empty ones too low, so the real gap may be much wider than r²SCAN's, as it was by 1.5 to 2 eV in our tests of three dioxides.", "With spin–orbit coupling a gap in r²SCAN is usually too narrow, so it needn't be nearer the real one than the gap without.", "r²SCAN can choose the wrong magnetic order, or give one to a crystal that really has none."], "caution": "The crystal's structure or ground state is in some doubt; see the notes after the results.", "values": {"electronic_permittivity": 2.65, "refractive_index": 1.63, "principal_refractive_indices": [1.585, 1.636, 1.662], "birefringence": 0.077, "reflectance_below_the_gap": 0.057, "electronic_polarisability_Å3_per_formula_unit": 24.4, "electronic_permittivity_tensor": [[2.53, 0, 0.06], [0, 2.68, 0], [0.06, 0, 2.75]], "born_charges_e": [{"site": "Cs1", "mean": 1.43, "tensor": [[1.51, 0, 0], [0, 1.48, 0], [-0.08, 0, 1.31]]}, {"site": "Cs2", "mean": 1.4, "tensor": [[1.23, -0.09, -0.04], [-0.07, 1.49, 0.05], [-0.04, 0.05, 1.47]]}, {"site": "Pu", "mean": 4.32, "tensor": [[3.34, 0.65, -0.03], [0.73, 4.55, 0], [0.18, 0.15, 5.09]]}, {"site": "O1", "mean": -1.39, "tensor": [[-1.18, 0, -0.4], [0, -1.27, 0], [-0.3, 0, -1.71]]}, {"site": "O2", "mean": -1.22, "tensor": [[-1.44, 0.28, -0.28], [0.15, -1.11, 0.13], [-0.29, 0.25, -1.12]]}, {"site": "O3", "mean": -1.47, "tensor": [[-1.93, 0.25, -0.25], [0.28, -1.47, 0.11], [-0.25, 0.15, -1.02]]}, {"site": "O4", "mean": -1.57, "tensor": [[-1.15, -0.52, -0.5], [-0.58, -2.09, -0.83], [-0.58, -0.89, -1.46]]}, {"site": "O5", "mean": -1.51, "tensor": [[-0.84, -0.17, 0.41], [-0.19, -1.16, 0.87], [0.45, 0.88, -2.51]]}, {"site": "H1", "mean": 0.65, "tensor": [[0.94, -0.55, 0.27], [-0.4, 0.68, -0.22], [0.25, -0.24, 0.34]]}, {"site": "H2", "mean": 0.66, "tensor": [[0.48, -0.29, 0.42], [-0.23, 0.59, -0.51], [0.31, -0.43, 0.92]]}, {"site": "H3", "mean": 0.36, "tensor": [[0.3, -0.08, -0.11], [-0.06, 0.44, 0.11], [-0.08, 0.09, 0.34]]}, {"site": "H4", "mean": 0.51, "tensor": [[0.59, -0.06, 0.29], [0.06, 0.25, 0.01], [0.31, -0.18, 0.7]]}]}, "structure": {"cell": {"a": 12.56, "b": 11.458, "c": 8.013, "beta": 92}, "sites": [["Cs", "4e", 0, 0.0645, 0.25], ["Cs", "8f", 0.1987, 0.4093, 0.4528], ["Pu", "4c", 0.25, 0.25, 0], ["O", "4e", 0, 0.5204, 0.25], ["O", "8f", 0.0714, 0.1832, 0.5829], ["O", "8f", 0.0782, 0.3424, -0.0067], ["O", "8f", 0.1869, 0.1237, 0.8844], ["O", "8f", 0.2223, 0.1805, 0.2032], ["H", "8f", 0.0137, 0.2419, 0.5644], ["H", "8f", 0.0304, 0.4263, 0.8382], ["H", "8f", 0.0594, 0.3843, 0.0929], ["H", "8f", 0.0971, 0.1875, 0.6986]], "relaxed_in": "r²SCAN", "starting_structure": "a measured one from the Crystallography Open Database"}, "ground_state": {"method": "r²SCAN", "program": "dft", "energy_above_hull_meV_per_atom": 0, "magnetic_order": "ferromagnetic", "kind_of_order_is_decided_in_this_method": false}, "notes_on_the_results": {"notes": ["The remaining notes are on the crystal's structure and ground state.", "The ground state's moments on plutonium are the spins alone, without the orbital moments that spin–orbit coupling brings. The real moments on plutonium, and their order, may be quite different, or they may vanish.", "The magnetic order is undecided, since the lowest states are too close to rank with confidence."]}, "run_times": {"this_property": ["HSE06 single point (42 atoms, 8 k-points, spin-polarised): 6.4 min on 16 vCPUs (AMD EPYC).", "HSE06 DFPT permittivity and Born charges with their ground state (42 atoms, 8 k-points, spin-polarised): 27 min on 32 vCPUs (Intel Xeon).", "Together these used 16 vCPU-hours."]}}